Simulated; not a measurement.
{"material": "amorphous Si₉₃B₇ oxynitride with 79% N", "family": "silicate glasses and oxynitrides", "design": {"base": "Si", "second": "B", "second_percent": 7, "third": null, "third_percent": 0, "fourth": null, "fourth_percent": 0, "nitrogen": 79}, "nominal_atomic_percent": {"B": 2.91, "N": 46.2, "O": 12.28, "Si": 38.61}, "method": "One cell of this glass, which learned potentials quenched from the melt and DFT then relaxed. One cell's values scatter about the glass's. Springs kept the hot anions from pairing. So fast a quench leaves more disorder than a real glass has, and the composition may really crystallise or unmix. VASP then calculated the cells in r²SCAN+rVV10 at one k-point, without spin. A cell counts as relaxed if no force is over 0.15 eV/Å. A learned potential proposes how the ions follow a strain or a field, and directions in which it slides are pinned. That can leave one cell's modulus a fifth too high. The moduli are Voigt's averages, an upper bound. Neighbours are counted within 1.32 times the cation's usual distance to its three nearest anions, and their means are over the cations. The mean bond length averages each kind of bond's median. The formation energy is from the elements' crystals and molecules, whose runs had their own cutoff and k-meshes, with no correction. The electrons' responses are plain r²SCAN's. The spectrum is of independent electrons on a finer mesh, with the empty bands raised by HSE06's shift. Tauc's line is fitted where α is 30,000 to 200,000 per cm, and no gap is given where it ends well below the cells' lowest transitions. The index is at 633 nm, from ε∞ in a finite field, with that spectrum's dispersion.", "check_against_measurements": {"summary": "Against measurements on dense films and bulk glasses of oxides and oxynitrides, this method's mean error, and its root-mean-square error in a change, were: density 1% low and 5% (45 cases); Young's modulus 18% low and 21% (29 cases); index 1% high and 3% (34 cases); dielectric constant κ 3% low and 37% (76 cases); Tauc gap 13% low and 23% (31 cases, and 1 with no value). Over amorphous materials of all sorts, they were 1% high and 2% for 50 bond lengths, and 1% high and 13% for 53 coordination numbers. No formation energy or thermal conductivity was compared.", "properties": {"density": {"bar": "met", "least_change_taken_as_resolved": "12%"}, "Young's modulus": {"bar": "missed, with an error in a change of 21% (23% among films), against a bar of 11% and 64% for predicting no change", "least_change_taken_as_resolved": "26%"}, "refractive index": {"bar": "missed, with an error in a change of 4.1% among films, against a bar of 3.5% and 19% for predicting no change", "least_change_taken_as_resolved": "7%"}, "dielectric constant κ": {"bar": "missed, with an error in a change of 37% (45% among films), against a bar of 15% and 90% for predicting no change", "least_change_taken_as_resolved": "57%"}, "Tauc gap": {"bar": "missed, with an error in a change of 23%, against a bar of 9% and 39% for predicting no change", "least_change_taken_as_resolved": "26%"}, "mean bond length": {"bar": "missed, with an error in a change of 2.7% among films, against a bar of 2% and 22% for predicting no change", "least_change_taken_as_resolved": "4%"}, "mean coordination number": {"bar": "missed, with an error in a change of 13% (15% among films), against a bar of 10% and 69% for predicting no change", "least_change_taken_as_resolved": "17%"}}}, "atoms_in_the_cell": {"B": 3, "N": 47, "O": 12, "Si": 39}, "density_g_per_cm3": 2.911, "youngs_modulus_gpa": 221.98, "mean_coordination": 3.976, "mean_bond_length_angstrom": 1.712, "formation_energy_ev_per_atom": -1.356, "static_dielectric_constant": 7.645, "refractive_index": 1.932, "tauc_gap_ev": 5.057, "bulk_modulus_gpa": 137.054, "shear_modulus_gpa": 90.231, "electronic_dielectric_constant": 3.641, "hse06_gap_between_levels_at_gamma_ev": 4.211, "failures": [], "structure_from_the_learned_potential": {"cubic_cell_side_angstrom": 10.424, "positions_angstrom": {"B": [[7.497, 8.994, 8.443], [4.734, 1.411, 2.633], [0.202, 1.273, 2.71]], "N": [[3.786, 0.365, 2.706], [9.767, 0.202, 3.164], [10.098, 7.116, 0.007], [7.232, 6.476, 10.213], [10.39, 3.395, 0.627], [8.368, 6.303, 4.276], [1.146, 3.046, 7.493], [7.327, 0.357, 2.027], [4.86, 9.989, 8.033], [1.996, 9.547, 3.718], [8.864, 2.738, 7.237], [5.798, 7.122, 3.016], [5.632, 1.566, 3.843], [10.361, 5.32, 8.091], [7.818, 5.486, 7.183], [10.283, 4.511, 5.452], [8.39, 8.15, 1.935], [2.346, 5.553, 6.452], [4.805, 5.136, 1.023], [6.024, 1.865, 6.951], [7.947, 1.04, 5.036], [1.208, 1.064, 1.684], [10.371, 0.207, 7.996], [1.934, 7.162, 8.888], [6.988, 8.988, 4.194], [10.021, 9.308, 5.459], [4.03, 7.812, 7.274], [0.411, 5.297, 2.826], [4.556, 7.655, 10.043], [4.371, 3.557, 5.471], [6.635, 7.924, 7.98], [1.79, 8.594, 6.444], [7.321, 3.057, 1.017], [3.527, 0.667, 5.833], [8.179, 8.954, 9.675], [3.25, 5.837, 3.63], [7.14, 3.757, 5.247], [0.177, 1.542, 5.542], [5.617, 4.293, 3.132], [7.709, 10.334, 7.936], [0.074, 2.651, 3.166], [2.194, 9.014, 0.644], [4.375, 8.937, 5.004], [9.266, 1.533, 10.031], [5.048, 2.139, 1.436], [9.989, 9.796, 0.633], [2.797, 4.3, 9.481]], "O": [[2.331, 3.871, 1.777], [5.538, 5.537, 8.755], [1.752, 1.697, 9.643], [0.85, 7.761, 2.302], [2.527, 6.333, 1.047], [2.045, 3.497, 4.656], [6.026, 6.557, 5.492], [10.005, 7.935, 7.85], [8.351, 4.184, 9.39], [3.676, 2.313, 7.951], [6.301, 1.057, 9.785], [0.807, 6.994, 4.503]], "Si": [[0.507, 8.432, 0.841], [3.023, 4.711, 0.57], [1.052, 8.64, 4.818], [2.281, 10.175, 2.029], [3.485, 10.235, 4.315], [8.837, 9.883, 1.884], [6.201, 0.663, 8.179], [0.506, 1.743, 0.237], [5.521, 6.223, 10.256], [10.023, 5.771, 4.279], [0.495, 3.013, 4.753], [5.053, 8.329, 8.471], [2.383, 2.903, 8.719], [6.917, 0.349, 3.811], [1.7, 6.432, 2.784], [2.535, 7.138, 7.237], [6.576, 1.452, 0.893], [6.953, 6.303, 8.391], [0.917, 4.656, 6.886], [2.859, 7.643, 10.304], [0.236, 6.806, 8.869], [8.902, 4.363, 7.892], [4.324, 2.103, 6.501], [0.693, 3.812, 2.074], [3.922, 9.486, 6.613], [3.082, 4.681, 5.076], [8.425, 7.609, 0.275], [8.774, 3.121, 0.097], [10.379, 1.809, 7.223], [9.514, 0.396, 4.847], [5.637, 7.944, 4.593], [4.818, 5.752, 2.825], [0.211, 9.209, 7.072], [9.051, 10.423, 9.243], [7.535, 2.324, 6.183], [5.715, 3.248, 4.44], [7.326, 5.501, 5.52], [5.82, 3.668, 1.568], [7.534, 7.578, 3.256]]}}, "structure_relaxed_by_dft": {"cubic_cell_side_angstrom": 10.41, "positions_angstrom": {"B": [[7.486, 8.976, 8.426], [4.72, 1.405, 2.63], [0.199, 1.269, 2.708]], "N": [[3.779, 0.357, 2.713], [9.746, 0.199, 3.149], [10.069, 7.092, 0.007], [7.206, 6.449, 10.188], [10.396, 3.389, 0.619], [8.351, 6.287, 4.257], [1.163, 3.025, 7.481], [7.311, 0.351, 2.031], [4.935, 10.012, 8.053], [1.986, 9.516, 3.727], [8.864, 2.722, 7.229], [5.785, 7.118, 3.012], [5.615, 1.575, 3.838], [10.351, 5.299, 8.076], [7.812, 5.47, 7.165], [10.272, 4.505, 5.445], [8.37, 8.134, 1.921], [2.354, 5.559, 6.44], [4.787, 5.124, 1.012], [6.038, 1.893, 6.952], [7.932, 1.057, 5.023], [1.21, 1.053, 1.692], [10.362, 0.182, 7.985], [1.917, 7.153, 8.87], [6.984, 8.983, 4.184], [9.951, 9.286, 5.436], [3.977, 7.91, 7.298], [0.411, 5.279, 2.808], [4.544, 7.639, 10.034], [4.377, 3.57, 5.473], [6.623, 7.908, 7.955], [1.668, 8.496, 6.424], [7.331, 3.072, 1.042], [3.558, 0.673, 5.848], [8.128, 8.939, 9.681], [3.23, 5.84, 3.619], [7.142, 3.756, 5.225], [0.184, 1.528, 5.527], [5.601, 4.296, 3.121], [7.728, 10.317, 7.923], [0.075, 2.642, 3.16], [2.186, 8.991, 0.643], [4.392, 8.938, 5.014], [9.26, 1.53, 10.027], [5.051, 2.131, 1.433], [9.961, 9.782, 0.603], [2.761, 4.318, 9.458]], "O": [[2.353, 3.848, 1.781], [5.51, 5.52, 8.714], [1.77, 1.685, 9.634], [0.827, 7.757, 2.289], [2.518, 6.323, 1.042], [2.046, 3.492, 4.657], [6.008, 6.539, 5.488], [9.923, 7.909, 7.866], [8.343, 4.172, 9.377], [3.699, 2.312, 7.968], [6.366, 1.117, 9.769], [0.784, 6.972, 4.464]], "Si": [[0.494, 8.415, 0.824], [3.015, 4.698, 0.567], [1.005, 8.616, 4.815], [2.278, 10.147, 2.029], [3.467, 10.211, 4.326], [8.822, 9.863, 1.876], [6.255, 0.703, 8.18], [0.518, 1.726, 0.241], [5.497, 6.2, 10.223], [10.002, 5.743, 4.261], [0.491, 3.009, 4.742], [5.056, 8.342, 8.488], [2.39, 2.899, 8.713], [6.902, 0.354, 3.813], [1.683, 6.434, 2.785], [2.511, 7.161, 7.215], [6.591, 1.464, 0.908], [6.934, 6.283, 8.358], [0.934, 4.643, 6.879], [2.845, 7.624, 10.275], [0.226, 6.781, 8.856], [8.896, 4.343, 7.876], [4.341, 2.133, 6.512], [0.71, 3.796, 2.068], [4.046, 9.548, 6.627], [3.082, 4.683, 5.074], [8.396, 7.583, 0.27], [8.776, 3.12, 0.105], [10.38, 1.784, 7.214], [9.489, 0.398, 4.833], [5.638, 7.933, 4.59], [4.796, 5.756, 2.819], [0.154, 9.16, 7.051], [9.058, 10.386, 9.262], [7.542, 2.333, 6.169], [5.712, 3.255, 4.429], [7.32, 5.49, 5.505], [5.812, 3.664, 1.565], [7.53, 7.572, 3.251]]}}, "run_times": ["melt and quench on the learned potential PET-MAD-S 1.6 (with VASP's single points, to correct its pressure), 6 runs (99 to 101 atoms): 4,645 to 6,589 s each on 4 vCPUs (AMD EPYC, Intel Xeon).", "r²SCAN+rVV10 relaxation in VASP, 6 runs (99 to 101 atoms): 243 to 451 s each on 16 vCPUs (AMD EPYC, Intel Xeon).", "r²SCAN response to a field in VASP, 4 runs (99 to 101 atoms): 443 to 979 s each on 16 vCPUs (AMD EPYC, Intel Xeon).", "r²SCAN+rVV10 force constants in VASP, 4 runs (99 to 101 atoms): 462 to 983 s each on 16 vCPUs (AMD EPYC, Intel Xeon).", "r²SCAN+rVV10 elastic constants in VASP, 6 runs (99 to 101 atoms): 533 to 922 s each on 16 vCPUs (AMD EPYC, Intel Xeon).", "HSE06 levels in VASP, 4 runs (99 to 101 atoms): 79 to 141 s each on 16 vCPUs (AMD EPYC, Intel Xeon).", "r²SCAN optical spectrum in VASP, 4 runs (99 to 101 atoms): 405 to 580 s each on 16 vCPUs (AMD EPYC, Intel Xeon)."]}